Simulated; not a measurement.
{"formula": "ScMgCu4Zn2", "space_group": "P4/mmm", "property": "optical response and colour of a metal", "method": {"name": "r²SCAN", "program": "dft", "known_error": "In our tests on 21 metals, its reflectance near 633 nm missed the measured one by 4 percentage points in the median, but by 19 to 28 in copper, TiN and AuAl₂, and in an earlier test by 38 in VN."}, "notes": ["The spectrum is that of independent particles, without local fields or spin–orbit coupling. The free electrons' damping isn't calculated, but taken as 0.1 eV. The transitions between bands are smeared by 0.1 eV, and their lifetimes, which would smooth peaks and dips, are left out.", "A reflectance is a flat surface's at normal incidence, and the colour is that of its mirror reflection in daylight. They and ε are means over polarisations. The film is free-standing and has that mean ε, and the sunlight is AM1.5G. The sphere is far smaller than the wavelength, and a value for a range is a mean over photon energy. The dip is the lowest clear local minimum from 390 to 750 nm, and its place is only rough.", "r²SCAN puts the filled d bands of Cu too high, so any transitions from them begin too low, in a true metal by some tenths of an eV.", "The lowest plasmon is taken as the first energy at which ε₁ rises through zero with an ε₂ under 2, or under 5 if that zero is sharp. The strongest peak of energy loss can lie far higher. Over 8 eV ε₁ often grazes zero, so the plasmon can be many eV wide, and another zero could have counted. Its energy hasn't been tested against measurement."], "structure": {"cell": {"a": 4.302, "c": 6.069}, "sites": [["Sc", "1a", 0, 0, 0], ["Mg", "1d", 0.5, 0.5, 0.5], ["Cu", "4i", 0, 0.5, 0.2574], ["Zn", "1b", 0, 0, 0.5], ["Zn", "1c", 0.5, 0.5, 0]], "relaxed_in": "r²SCAN", "starting_structure": "a calculated one from the Open Quantum Materials Database"}, "values": {"unscreened_plasma_energy_of_free_electrons_eV": 5.96, "polarisation_of_plasmon_and_onset": "none, as they are those of the mean ε", "lowest_plasmon_eV": 13.22, "interband_onset_eV": null, "reflectance_percent": {"450 nm": 49, "550 nm": 61, "633 nm": 64, "650 nm": 67}, "permittivity_at_633_nm": {"ε1": -10, "ε2": 11}, "dip_in_reflectance": {"wavelength_nm": 410, "reflectance_percent": 44}, "interband_ε2": {"0.5 eV": 82, "0.75 eV": 44, "1 eV": 32, "1.25 eV": 33, "1.5 eV": 20, "2 eV": 11, "3 eV": 10, "5 eV": 7.0}, "plasmonic_quality_−ε1/ε2_at_633_nm": 0.89, "colour_CIELAB": {"L*": 82, "a*": -1, "b*": 11, "C*": 11}, "sunlight_absorbed_by_an_opaque_piece_percent": 31, "daylight_through_a_10_nm_film_percent": 35, "width_of_hyperbolic_range_eV": 0.0, "absorption_of_a_small_sphere_in_water_um2_per_um3": {"400 to 700 nm": 23, "700 to 1350 nm": 3.7}, "mean_interband_ε2_from_800_to_2500_nm": 39}, "ground_state": {"method": "r²SCAN", "program": "dft", "energy_above_hull_meV_per_atom": 85, "magnetic_order": "none"}, "notes_on_the_results": {"notes": ["The free electrons' plasma energy is 5.96 eV (6.0 across c and 5.9 along c). The mean ε₁ first rises through zero at 3.02 eV, but with an ε₂ of 11 that is too damped to count as a plasmon. The lowest zero that is sharp, or has little loss, is the plasmon at 13.22 eV.", "Up to 8 eV, the mean ε₂ of the transitions between bands has a local peak of 12 at 3.3 eV. It is already over 1 at 0.3 eV, the lowest energy that is looked at, so no onset is given. A clear window, in which it stays under 1 just above the plasmon, is looked for only where the plasmon lies under 5 eV.", "At 633 nm, by axis, ε is −5.8 + 11i across c and −19 + 13i along c. Depending on the polarisation, it reflects 57% across c and 79% along c, a contrast of 21 points by the unrounded values.", "Between 0.5 and 5 eV, a small sphere of it in water absorbs with its most prominent peak at 2.84 eV, where its cross-section for each volume is 33 μm² per μm³ and ε is −3.3 + 6.0i for the polarisation that absorbs most. By 5 eV that cross-section has risen further, to 75. The sphere's plasmon needs ε₁ near −3.5 and a small ε₂.", "From 2.89 eV to 3.17 eV, ε₁ is negative for one polarisation and positive for another. But to count as hyperbolic it has to be larger in size than ε₂ in both, and no such range is 0.05 eV wide. Within that stretch it comes nearest at 3.08 eV, where ε is 0.83 + 13i across c and −1.1 + 7.6i along c."]}, "run_times": {"this_property": ["r²SCAN single point with independent-particle optics (8 atoms, 490 k-points, 245-point k-mesh for the optics, 104 bands, k·p interpolation between the k-points): 51 s on 4 vCPUs (AMD EPYC)."]}}